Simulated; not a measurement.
{"fragment": "CHCHCHCHCCHC", "formula": "C7H5", "face": "Ru(10-11)", "about": "Part of a network of reactions for the thermal atomic layer deposition of Ru on itself. The slab was cut from the crystal at rev-vdW-DF2's lattice (a = 2.711, c = 4.276 Å), and is 6.5 Å thick, with its lowest 50% of atoms held. In rev-vdW-DF2 its surface energy is 10% above that of the lowest face that was tried, (0001). In rev-vdW-DF2's tests of this slab with Cl, CO and an adatom, a finer k-mesh than the energies' moved an energy of adsorption by up to 0.02 eV (1.0%), a wider cell (where the site was the same) by 0.008 eV (0.4%), and more held layers by 0.09 eV (4.8%), where the percentages are of those energies' mean size.", "method": "Plane-wave PAW DFT. rev-vdW-DF2 made the structures and vibrations, from starts that learned potentials proposed, and r²SCAN+rVV10, optB88-vdW and RPBE are single points on those structures. optB88-vdW is close kin to rev-vdW-DF2, so their agreement shows little, and RPBE has no dispersion, so it binds large fragments too weakly. A star marks what is adsorbed. Each fragment is alone in its cell on a clean face, where a film that grows is crowded and rough. Energies are electronic, with no zero-point energy unless they say so. The slab is Ru56, with its lowest 28 atoms held, in a cell of 0.93 nm² by 22.5 Å, with a dipole correction. Its k-mesh is 2×2 shifted for structures and 3×3 for energies, which are extrapolated from a Gaussian smearing of 0.2 eV. Each energy had a search for lower electronic states. rev-vdW-DF2's also tested for a magnet, and the other methods have spin only where it found one. Free molecules and solids were relaxed in rev-vdW-DF2 too, in cells and meshes of their own, and each method has one cutoff for them and the slab. Atoms count as bonded within 1.22 times the sum of their covalent radii plus 0.1 Å, and hollows of different stacking aren't told apart. Wavenumbers are with the slab held still, so by the reduced mass the stretch of a bond to one of its atoms is too low, by up to about half where that atom is much the lighter.", "search": "The learned potential PET-MAD relaxed 112 starts, which were made by docking it at random sites. It then tried 96 changes to the lowest. Another learned potential relaxed 144 more starts. DFT relaxed 5 of the proposed structures.", "known_errors": ["Against 9 binding energies of H, O and small molecules on Ru, Rh and Ir, derived from measurements, the mean absolute error was 0.33 eV (29% of the mean size) in rev-vdW-DF2, 0.49 (43%) in r²SCAN+rVV10, 0.33 (29%) in optB88-vdW and 0.29 (25%) in RPBE. In rev-vdW-DF2, all of them were too strong. RPBE's error is mostly that of NH₃ and two alkanes, which it binds too weakly or not at all. In rev-vdW-DF2, 7 differences between them of over 0.2 eV (0.61 on average) were 25% off, and 100% had the right sign. So rev-vdW-DF2 missed our pass mark (0.2 eV and 25%, with differences under 50% off and 85% right in sign). Trends between faces are barely tested. No measured case had a halogen, a precursor or a large ligand, or was on Mo or a compound.", "A random 75 early fragments were searched again, about three times as hard and from another seed. In rev-vdW-DF2 that found a state over 0.1 eV lower (3% of a mean formation energy) in 6 of them, by at most 0.8 eV. The larger ones among them had had about 50 to 65 starts on PET-MAD, where later ones have 112."], "first_starts_that_became_something_else_on_PET-MAD": {"cyclo[C(CHC)CHCHCHCH]*": 2, "cyclo[CCHCCHCHCHCH]*": 2, "cyclo[CCH(C)CHCHCHCH]*": 2, "[CH][CH][CH][CH]1[C]2[CH][C]21*": 1, "others": 7}, "formation_energy_eV": {"reaction": "7 CH4(g) → CHCHCHCHCCHC* + 11.5 H2(g)", "rev-vdW-DF2": 5.3, "r²SCAN+rVV10": 5.97, "optB88-vdW": 5.58, "RPBE": 8.04, "range": "2.74 eV, 44% of their mean size (0.67 eV without RPBE)", "signs": "agree"}, "in_rev-vdW-DF2": {"bonded": "C to 3 Ru; C to 1 Ru (×3); C to 2 Ru (×3)", "bonds_to_the_slab_Å": {"C1–Ru(s)": [2.0, 2.06, 2.06], "C2–Ru(s)": [2.38], "C4–Ru(s)": [2.09, 2.12], "C5–Ru(s)": [2.23], "C7–Ru(s)": [2.21], "C9–Ru(s)": [2.42, 2.5], "C11–Ru(s)": [2.05, 2.1]}, "own_bonds_Å": {"C1–C2": 1.42, "C2–C4": 1.47, "C4–C5": 1.43, "C5–C7": 1.46, "C7–C9": 1.45, "C9–C11": 1.45}, "bader_charge_e": -1.28, "bader_charges_e": {"C1": -0.5, "C2": -0.07, "C4": -0.26, "C5": -0.1, "C7": -0.1, "C9": -0.11, "C11": -0.36}, "work_function_eV": {"clean": 5.2, "with_it": 4.43}, "d_band_centre_of_the_bonded_atoms_when_clean_eV": -1.38, "largest_move_of_a_slab_atom_Å": 0.17, "wavenumbers_cm-1": "111 187 261 286 316 359 393 413 432 451 524 546 563 567 668 731 773 787 814 871 897 995 1037 1086 1133 1159 1175 1290 1301 1356 1376 2912 2965 2986 2995 3042", "poses_and_their_eV_above_it_on_the_structures_mesh": [["C to 4 Ru; C to 1 Ru (×3); C to 2 Ru (×3)", 0.0], ["C to 3 Ru; C to 1 Ru (×3); C to 2 Ru (×3)", 0.0], ["C to 4 Ru; C to 1 Ru (×4); C to 2 Ru (×2)", 0.06], ["C to 4 Ru; C to 1 Ru (×3); C to 2 Ru (×3)", 0.06]], "structure_Å": "C1 0.00 0.00 1.11; C2 -1.09 0.57 1.81; H3 -0.94 1.29 2.64; C4 -2.45 0.08 1.55; C5 -3.60 0.73 2.09; H6 -3.49 1.55 2.81; C7 -4.94 0.16 1.98; H8 -5.74 0.72 2.48; C9 -5.20 -1.26 1.83; H10 -6.14 -1.61 2.28; C11 -4.16 -2.23 1.50; H12 -3.92 -3.01 2.25; Ru(s) -0.40 1.46 -0.29; Ru(s) -0.37 -1.35 -0.32; Ru(s) 1.80 0.07 0.09; Ru(s) -3.03 1.48 0.07; Ru(s) -2.93 -1.36 0.11; Ru(s) -5.31 0.07 -0.20; Ru(s) -5.24 -2.65 -0.25"}, "run_times": ["a search for a fragment's poses with the learned potential PET-MAD (68 atoms): 638 s on 16 vCPUs (Intel Xeon).", "relaxations with a learned potential, and not DFT (68 atoms): 23 s on one shared H100.", "rev-vdW-DF2 relaxation of a slab, 6 runs (56 to 68 atoms): 27 to 211 s each on 16 vCPUs (AMD EPYC, Intel Xeon).", "rev-vdW-DF2 single point on a slab, with a search for lower electronic states, 4 runs (56 to 68 atoms): 19 to 714 s each on 16 vCPUs (AMD EPYC, Intel Xeon).", "r²SCAN+rVV10 single point on a slab, with a search for lower electronic states, 2 runs (56 to 68 atoms): 122 to 134 s each on 16 vCPUs (AMD EPYC).", "optB88-vdW single point on a slab, with a search for lower electronic states, 2 runs (56 to 68 atoms): 45 to 112 s each on 16 vCPUs (AMD EPYC, Intel Xeon).", "RPBE single point on a slab, with a search for lower electronic states, 2 runs (56 to 68 atoms): 28 to 65 s each on 16 vCPUs (AMD EPYC, Intel Xeon).", "rev-vdW-DF2 force constants of an adsorbate by finite differences in the DFT code, 2 runs (68 atoms): 507 to 514 s each on 16 vCPUs (Intel Xeon)."]}